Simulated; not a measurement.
{"formula": "SrAg2Ta2O7", "space_group": "Immm", "property": "effective masses", "method": {"name": "r²SCAN without spin–orbit coupling or phonons, as the bare bands' conductivity masses, averaged over each edge's carriers at 300 K", "program": "The DFT code and BoltzTraP2 26.3.1"}, "notes": ["A carrier's mass is the harmonic mean over directions.", "The distance to the next band is the least at one k-point, among the states within 0.1 eV of the edge.", "Spin–orbit coupling on its heavy atoms can change the masses markedly.", "Coordinates of k are in the reciprocal axes of the conventional cell.", "The remaining notes are on the crystal's structure and ground state.", "r²SCAN puts Cu's and Ag's filled d levels too high, so such a compound's gap is typically 0.8 to 1.5 eV too narrow, and can close."], "caution": "Some of these results are doubtful; see the notes after them.", "structure": {"cell": {"a": 3.959, "b": 3.968, "c": 21.188}, "sites": [["Ag", "4i", 0, 0, 0.2464], ["Sr", "2b", 0, 0.5, 0.5], ["Ta", "4j", 0.5, 0, 0.4023], ["O", "2d", 0.5, 0, 0.5], ["O", "4i", 0, 0, 0.0884], ["O", "4i", 0, 0, 0.4119], ["O", "4j", 0.5, 0, 0.3127]], "relaxed_in": "r²SCAN", "starting_structure": "a calculated one from the Alexandria database"}, "values": {"electron_mass_mₑ": 0.58, "electron_masses_by_direction_mₑ": {"along c": 0.41, "along b": 0.71, "along a": 0.78}, "electron_density_of_states_mass_mₑ": 0.58, "effective_density_of_conduction_states_at_300_K_per_cm3": 1.1e+19, "conduction_bottom_at": "Γ", "distance_to_the_next_conduction_band_eV": 0.97, "hole_mass_mₑ": 2.2, "hole_masses_by_direction_mₑ": {"along c": 1.7, "along b": 1.9, "along a": 3.7}, "hole_density_of_states_mass_mₑ": 3.6, "effective_density_of_valence_states_at_300_K_per_cm3": 1.7e+20, "valence_top_at": "near k = (0, 0.28, 1)", "distance_to_the_next_valence_band_eV": 0.16}, "ground_state": {"method": "r²SCAN", "program": "dft", "energy_above_hull_meV_per_atom": 56, "magnetic_order": "none"}, "notes_on_the_results": {"notes": ["The gap of these bands, 1.45 eV, is well under HSE06's with spin–orbit coupling, 2.61, so their edges may be other states than the real ones, or have other shapes."], "on_the_method": {"known_error": "These bands' gap is far from HSE06's, which our tests don't cover, and a light band's mass can then be off by a factor of two or more."}}, "run_times": {"this_property": ["r²SCAN single point with band energies (12 atoms, 64 k-points, bands at 75 k-points): 13 s on 4 vCPUs (AMD EPYC).", "r²SCAN single point with band energies, 4 runs (12 atoms, 64 k-points): from 10 s (bands at 260 k-points) to 17 s (bands at 320 k-points) on 16 vCPUs (AMD EPYC), summing to 53 s.", "BoltzTraP2, band interpolation and Boltzmann transport (12 atoms, 6 bands, 575 irreducible k-points): 6 s on 4 vCPUs (AMD EPYC).", "Together these used 15 vCPU-minutes."]}}